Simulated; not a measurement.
{"formula": "Na2ZnV2O7", "space_group": "P-42_1m", "property": "piezoelectric response", "method": {"name": "r²SCAN, from the Berry phases and stresses of strained cells, the Born charges and the vibrations at Γ, at 0 K", "program": "dft", "known_error": "In our tests of r²SCAN on three crystals like wurtzite, d₃₃ was 2 to 20% from the measured one, and a soft crystal's coefficients, or those whose electrons' and atoms' parts largely cancel, can be much further off."}, "notes": ["The remaining notes are on the crystal's structure and ground state.", "In a chromate or an alkali metal's vanadate, the gap in r²SCAN can be too wide, as four were by 15 to 23% in our tests."], "structure": {"cell": {"a": 8.248, "c": 5.062}, "sites": [["Na", "4e", 0.1639, 0.6639, 0.4915], ["Zn", "2a", 0, 0, 0], ["V", "4e", 0.3548, 0.8548, 0.0776], ["O", "2c", 0, 0.5, 0.7975], ["O", "4e", 0.3526, 0.8526, 0.7527], ["O", "8f", 0.0954, 0.171, 0.7924]], "relaxed_in": "r²SCAN", "starting_structure": "a calculated one from the Materials Project"}, "values": {"largest_longitudinal_e_C_per_m2": null, "largest_longitudinal_d_pC_per_N": null, "largest_shear_d_pC_per_N": null, "size_of_hydrostatic_d_pC_per_N": null, "largest_longitudinal_g_mV_m_per_N": null, "largest_thickness_coupling_k2_percent": null, "largest_shear_thickness_coupling_k2_percent": null, "largest_clamped_film_e31f_C_per_m2": null, "largest_harvesting_figure_GPa": null, "e_C_per_m2": null, "d_pC_per_N": null}, "ground_state": {"method": "r²SCAN", "program": "dft", "energy_above_hull_meV_per_atom": 12, "magnetic_order": "none"}, "notes_on_the_results": {"notes": ["No reliable coefficients were found. A vibration at Γ is imaginary, at 52i cm⁻¹, so in r²SCAN the crystal would distort, unless zero-point motion or heat holds it. The response to a strain is given only at a minimum. That vibration's kinetic energy is 61% Na and 36% O. Moving the atoms along the vibration at 52i cm⁻¹ would lower the space group to P-4."]}, "run_times": {"this_property": ["r²SCAN DFPT Γ-point phonons, permittivity and Born charges with their ground state (24 atoms, 24 k-points, further k-points of its own for the field's response): 53 s on 16 vCPUs (AMD EPYC)."]}}